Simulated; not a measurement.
{"formula": "NaNpTiO5", "space_group": "C2/c", "property": "magnetic ground state among collinear orders", "method": {"name": "r²SCAN", "program": "dft", "known_error": "On compounds of Ce, Yb and the actinides in our tests, it told rightly whether a magnet has a net moment or is an antiferromagnet in 29 of 41, and gave moments to 30 of 43 that have no magnetic order."}, "notes": ["The moments are spins alone, and a site's is that within a sphere whose radius is about 0.4 of its atom's shortest bond.", "A label such as O1 counts that element's sites, in the structure's order.", "The values with spin–orbit coupling rest on a further run, with no atom moved and the spins started along c. All the others leave it out. A small change in an actinide's spin doesn't show that the coupling matters little.", "A partly filled 5f shell has several states in r²SCAN, and a calculation can end in one that is up to 0.1 eV per atom above the lowest, with another gap and another ranking of the magnetic orders.", "The moments on neptunium are the spins alone, without the orbital moment, which opposes the spin and is usually as large or larger. The real moments on neptunium, and their order, may be quite different, or they may vanish.", "r²SCAN puts the filled 5f levels of neptunium too high and the empty ones too low, so the real gap may be much wider than r²SCAN's, as it was by 1.5 to 2 eV in our tests of three dioxides.", "With spin–orbit coupling a gap in r²SCAN is usually too narrow, so it needn't be nearer the real one than the gap without."], "caution": "Some of these results are doubtful; see the notes after them.", "structure": {"cell": {"a": 7.847, "b": 9.151, "c": 7.953, "beta": 117.07}, "sites": [["Na", "4e", 0, 0.3227, 0.25], ["Np", "4a", 0, 0, 0], ["Ti", "4e", 0, 0.6627, 0.25], ["O", "4e", 0, 0.0686, 0.25], ["O", "8f", 0.0506, 0.223, 0.5876], ["O", "8f", 0.1927, 0.4618, 0.8796]], "relaxed_in": "r²SCAN", "starting_structure": "a calculated one from the Alexandria database"}, "values": {"magnetic_order": "ferromagnetic", "kind_of_order_is_decided_in_this_method": false, "net_moment_μB_per_formula_unit": 2.0, "magnetisation_T": 0.18, "site_moments_μB": {"Np": 1.79, "O1": -0.09, "O2": -0.04}, "with_spin_orbit": {"sizes_of_spin_moments_μB": {"Np": 1.66}, "net_spin_moment_μB_per_formula_unit": 1.89}, "without_it_on_the_same_k_points": {"sizes_of_spin_moments_μB": {"Np": 1.79}, "net_spin_moment_μB_per_formula_unit": 2.0}}, "ground_state": {"method": "r²SCAN", "program": "dft", "energy_above_hull_meV_per_atom": 79}, "notes_on_the_results": {"notes": ["By their coarse meshes of k-points, the list's energies can be several meV off.", "The magnetic order is undecided, since the lowest states are too close to rank with confidence. One of them has opposed spins and no net moment, and the values are for another. The pairs that O bridges at over 140° are Np–O–Np at 3.98 Å (145°).", "This is the lowest state found from ten collinear starts. The list's distances and energies, per Np, are from rougher runs with fewer k-points, on the structure relaxed from parallel spins. With the full k-points, and relaxed only where that promised a gain, the best other state lies 0.4 meV per Np higher. The gap depends on the order: in r²SCAN and on the same k-points, another state, with opposed spins and no net moment, has a gap that is 0.08 eV wider. The list leaves out further states, from +5.9 up."]}}